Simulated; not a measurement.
{"formula": "C10H8ClCuN2S", "space_group": "P-1", "property": "electric field gradients and quadrupole couplings", "method": {"name": "r²SCAN+rVV10", "program": "dft", "known_error": "In our tests on 74 crystals, 83 quadrupole couplings of various elements lay typically 10% from the measured ones, and within 25% four times in five, though small ones can be far off."}, "notes": ["The gradients are for atoms at rest. Vzz is the tensor's principal value of largest size. A coupling is the size of eQVzz/h, for the isotope's tabulated quadrupole moment Q (Stone, IAEA, INDC(NDS)-0833, 2021). A site's number counts its element's sites in the structure's order.", "Our tests had no ²H, and no ¹⁴N in a molecule. Where water or a CH₃, NH₃ or NH₄ group turns, a measured coupling is an average, and can be far smaller.", "The remaining notes are on the crystal's structure and ground state.", "r²SCAN binds monovalent Cu in halides too weakly against divalent Cu and the metal, by 0.3 to 0.5 eV for each Cu atom in our tests against measurement. So it makes the real CuCl, CuBr and CuI unstable, and halides with less Cu too stable.", "r²SCAN+rVV10 puts Cu's and Ag's filled d levels too high, so such a compound's gap is typically 0.6 to 1.1 eV too narrow, and can close."], "caution": "Some of these results are doubtful; see the notes after them.", "structure": {"cell": {"a": 7.583, "b": 8.58, "c": 9.324, "alpha": 70.62, "beta": 69.68, "gamma": 63.66}, "sites": [["N", "2i", 0.0454, 0.2314, 0.1683], ["N", "2i", 0.2124, 0.7221, 0.6021], ["H", "2i", 0.0952, 0.4651, 0.6188], ["H", "2i", 0.1803, 0.6166, 0.1715], ["H", "2i", 0.2748, 0.1931, 0.9696], ["H", "2i", 0.3607, 0.8841, 0.2203], ["H", "2i", 0.38, 0.43, 0.9667], ["H", "2i", 0.3534, 0.6642, 0.7781], ["H", "2i", 0.357, 0.1385, 0.6903], ["H", "2i", 0.3588, 0.2486, 0.4027], ["Cu", "2i", 0.0086, 0.9793, 0.8335], ["C", "2i", 0.0094, 0.5363, 0.7128], ["C", "2i", 0.0512, 0.6749, 0.7191], ["C", "2i", 0.1458, 0.5067, 0.1715], ["C", "2i", 0.1996, 0.7913, 0.4474], ["C", "2i", 0.197, 0.2734, 0.0576], ["C", "2i", 0.2524, 0.4071, 0.0564], ["C", "2i", 0.3658, 0.8339, 0.3424], ["C", "2i", 0.3663, 0.7111, 0.6536], ["C", "2i", 0.4774, 0.2409, 0.4469], ["C", "2i", 0.4776, 0.1796, 0.6066], ["S", "2i", 0.0117, 0.1703, 0.6058], ["Cl", "2i", 0.2673, 0.9031, 0.9519]], "relaxed_in": "r²SCAN+rVV10", "starting_structure": "a measured one from the Crystallography Open Database"}, "values": {"sites": {"N1": {"Vzz_1e21_V_per_m2": -6.78, "asymmetry": 0.11, "isotope": "14N", "quadrupole_coupling_size_MHz": 3.35, "highest_NQR_line_MHz": 2.61}, "N2": {"Vzz_1e21_V_per_m2": -5.54, "asymmetry": 0.09, "isotope": "14N", "quadrupole_coupling_size_MHz": 2.74, "highest_NQR_line_MHz": 2.12}, "H1": {"Vzz_1e21_V_per_m2": 2.85, "asymmetry": 0.05, "isotope": "2H", "quadrupole_coupling_size_MHz": 0.197, "highest_NQR_line_MHz": 0.151}, "H2": {"Vzz_1e21_V_per_m2": 2.75, "asymmetry": 0.04, "isotope": "2H", "quadrupole_coupling_size_MHz": 0.19, "highest_NQR_line_MHz": 0.144}, "H3": {"Vzz_1e21_V_per_m2": 2.75, "asymmetry": 0.07, "isotope": "2H", "quadrupole_coupling_size_MHz": 0.19, "highest_NQR_line_MHz": 0.146}, "H4": {"Vzz_1e21_V_per_m2": 2.79, "asymmetry": 0.07, "isotope": "2H", "quadrupole_coupling_size_MHz": 0.193, "highest_NQR_line_MHz": 0.148}, "H5": {"Vzz_1e21_V_per_m2": 2.92, "asymmetry": 0.05, "isotope": "2H", "quadrupole_coupling_size_MHz": 0.202, "highest_NQR_line_MHz": 0.154}, "H6": {"Vzz_1e21_V_per_m2": 2.84, "asymmetry": 0.1, "isotope": "2H", "quadrupole_coupling_size_MHz": 0.196, "highest_NQR_line_MHz": 0.152}, "H7": {"Vzz_1e21_V_per_m2": 2.73, "asymmetry": 0.04, "isotope": "2H", "quadrupole_coupling_size_MHz": 0.189, "highest_NQR_line_MHz": 0.144}, "H8": {"Vzz_1e21_V_per_m2": 2.86, "asymmetry": 0.06, "isotope": "2H", "quadrupole_coupling_size_MHz": 0.198, "highest_NQR_line_MHz": 0.151}, "Cu": {"Vzz_1e21_V_per_m2": 3.75, "asymmetry": 0.64, "Vzz_axis": "at 84° to its shortest bond (to N)", "isotope": "63Cu", "quadrupole_coupling_size_MHz": 19.9, "highest_NQR_line_MHz": 10.6}, "C1": {"Vzz_1e21_V_per_m2": 2.88, "asymmetry": 0.27}, "C2": {"Vzz_1e21_V_per_m2": -2.23, "asymmetry": 0.5}, "C3": {"Vzz_1e21_V_per_m2": 3.86, "asymmetry": 0.13}, "C4": {"Vzz_1e21_V_per_m2": -2.89, "asymmetry": 0.4}, "C5": {"Vzz_1e21_V_per_m2": -3.01, "asymmetry": 0.97}, "C6": {"Vzz_1e21_V_per_m2": 3.05, "asymmetry": 0.12}, "C7": {"Vzz_1e21_V_per_m2": 2.56, "asymmetry": 0.52}, "C8": {"Vzz_1e21_V_per_m2": -3.54, "asymmetry": 0.44}, "C9": {"Vzz_1e21_V_per_m2": 2.44, "asymmetry": 0.15}, "C10": {"Vzz_1e21_V_per_m2": 4.18, "asymmetry": 0.09}, "S": {"Vzz_1e21_V_per_m2": 19.8, "asymmetry": 0.45, "isotope": "33S", "quadrupole_coupling_size_MHz": 33.2, "highest_NQR_line_MHz": 17.1}, "Cl": {"Vzz_1e21_V_per_m2": -6.15, "asymmetry": 0.59, "isotope": "35Cl", "quadrupole_coupling_size_MHz": 12.1, "highest_NQR_line_MHz": 6.42}}}, "ground_state": {"method": "r²SCAN+rVV10", "program": "dft", "energy_above_hull_meV_per_atom": 254, "magnetic_order": "none"}, "notes_on_the_results": {"notes": ["By Löwdin's projections, Cu's d orbitals hold 9.78 electrons, and dxy + dx²−y² − (dxz + dyz)/2 − dz² is −0.04, with z along the axis of Vzz. These counts move charge from anions to cations, so they compare only between sites with like neighbours, and to about 0.03 electron. A positive imbalance makes Vzz more positive, but uneven p orbitals, which aren't counted, often outweigh it.", "Where the asymmetry is near 1, Vzz's sign and axis say little.", "The remaining notes are on the crystal's structure and ground state.", "Its volume ends 6% smaller than in the measured structure from which it began. The calculation leaves out thermal and zero-point expansion."]}, "run_times": {"this_property": ["r²SCAN+rVV10 single point with electric field gradients (46 atoms, 100 k-points): 31 s on 16 vCPUs (AMD EPYC).", "r²SCAN+rVV10 single point (46 atoms, 100 k-points): 38 s on 16 vCPUs (AMD EPYC).", "Together these used 18 vCPU-minutes."]}}